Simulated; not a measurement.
{"formula": "MnPdTeO6", "space_group": "P-31c", "property": "relaxed structure and formation energy", "method": {"name": "r²SCAN+U (U = 1.7 eV on Mn)", "program": "dft", "known_error": "On oxides and halides with a U in our tests, it missed measured formation enthalpies by 0.03 eV per atom and volumes by 1% on average. Its competing phases and elements may have used one too. Put on one zero, their energies agreed within 0.13 meV per atom in nine of ten, but about one magnetic run in fifty ended in another state."}, "notes": ["A learned potential took the relaxation's first steps, and DFT finished it. No distortion of lower symmetry was looked for, except any that an order of spins or orbitals brings, so the crystal may be unstable against one.", "The values with spin–orbit coupling rest on a further run, with no atom moved and the spins started along c. All the others leave it out.", "The hull is built from a list of measured and predicted phases of these elements, in the same method. Most of those were relaxed by a learned potential and then loosely by DFT, which in a few left the potential's cell as it was.", "The energies of the metals with a U, and of O₂, F₂ and Cl₂, each have a shift that is fitted to measured formation enthalpies.", "Our list of phases has no other structure of this formula, so none was compared.", "Its gap is called direct or indirect in the zone of the magnetic cell, which is 4 times as large as the crystal's primitive cell and folds its bands.", "In our tests on oxides of divalent Mn or Ni, the gap in r²SCAN with a U was mostly too narrow, by up to 1.8 eV.", "r²SCAN+U can choose the wrong magnetic order, or give one to a crystal that really has none."], "caution": "Some of these results are doubtful; see the notes after them.", "structure": {"cell": {"a": 5.121, "c": 9.242}, "sites": [["Mn", "2b", 0, 0, 0], ["Pd", "2c", "1/3", "2/3", 0.25], ["Te", "2d", "2/3", "1/3", 0.25], ["O", "12i", 0.0089, 0.3587, 0.6347]], "relaxed_in": "r²SCAN+U (U = 1.7 eV on Mn)", "before_relaxation": {"source": "a calculated one from the Alexandria database", "space_group": "P-31c", "cell": {"a": 5.189, "c": 9.404}, "sites": [["Mn", "2b", 0, 0, 0], ["Pd", "2c", "1/3", "2/3", 0.25], ["Te", "2d", "2/3", "1/3", 0.25], ["O", "12i", 0.0092, 0.3597, 0.6345]]}}, "values": {"formation_energy_eV_per_atom": -1.235, "energy_above_hull_meV_per_atom": 0, "band_gap_eV": 1.54, "gap_is_direct": false, "least_direct_gap_eV": 1.56, "density_g_per_cm3": 6.09, "volume_Å3_per_atom": 11.66, "magnetic_order": "antiferromagnetic", "kind_of_order_is_decided_in_this_method": true, "net_moment_μB_per_formula_unit": 0.0, "formation_energy_with_spin_orbit_eV_per_atom": -1.229, "band_gap_with_spin_orbit_eV": 1.54, "dimensions_of_bonding": 3, "is_polar": false, "nearest_neighbours_Å": {"Te–O": 1.94, "Pd–O": 2.0, "Mn–O": 2.2}, "neighbours": {"Mn": "6 O at 2.20 Å [MnO₆ octahedron]", "Pd": "6 O at 2.00 Å [PdO₆ octahedron, angles 81 to 94°]", "Te": "6 O at 1.94 Å [TeO₆ octahedron, angles 84 to 93°]", "O": "1 Te at 1.94 Å, 1 Pd at 2.00 Å and 1 Mn at 2.20 Å"}, "shortest_distances_of_other_pairs_Å": {"Mn–Pd": 3.75}, "lowest_mixture_of_other_formulas": [{"formula": "Mn2TeO6", "space_group": "P312", "share_of_atoms": 0.5, "formation_energy_eV_per_atom": -1.665, "structure_is_from": "our own calculations"}, {"formula": "Pd2O3", "space_group": "Cmmm", "share_of_atoms": 0.278, "formation_energy_eV_per_atom": -0.599, "structure_is_from": "OQMD"}, {"formula": "TeO3", "space_group": "R-3c", "share_of_atoms": 0.222, "formation_energy_eV_per_atom": -1.043, "structure_is_from": "the Materials Project"}], "energy_above_that_mixture_meV_per_atom": -5}, "notes_on_the_results": {"notes": ["Through its 6 O, Mn shares corners with 6 Pd and 6 Te. Through its 6 O, Pd shares edges with 3 Te, and corners with 6 Mn. Through its 6 O, Te shares edges with 3 Pd, and corners with 6 Mn.", "The formation energy is relative to Mn's fitted energy, fcc Pd (ferromagnetic in r²SCAN, unlike the real metal; the moments lower that metal by about 10 meV per Pd atom), trigonal Te and O₂'s fitted energy.", "The relaxed crystal is itself among the listed phases, one from Alexandria.", "A non-collinear magnetic order, of which none was calculated, is likely to be lower.", "Occupations of the d shells' natural orbitals, out of 1 for each spin, with U = 1.7 eV on Mn: Mn, majority 1.00, 0.99 × 2, 0.96 × 2 and minority 0.08 × 2, 0.03, 0.02 × 2."]}, "run_times": {"relaxation_and_ground_state": ["The learned potential PET-OMat, first guess at the structure, which DFT may not use (18 atoms): 12 s on 4 vCPUs (AMD EPYC).", "r²SCAN+U single point, 5 runs (18 atoms, spin-polarised): from 10 s (48 k-points, light settings) to 17 s (96 k-points, light settings) on 4 vCPUs (AMD EPYC), summing to 69 s.", "r²SCAN+U single point, 8 runs (spin-polarised): from 12 s (36 atoms, 24 k-points, light settings) to 1.8 min (72 atoms, 64 k-points) on 16 vCPUs (AMD EPYC), summing to 4.4 min.", "r²SCAN+U relaxation (18 atoms, 48 k-points, spin-polarised, 6 steps): 12 s on 16 vCPUs (AMD EPYC).", "r²SCAN+U single point with band energies, 4 runs (72 atoms, spin-polarised): from 58 s (8 k-points, bands at 15 k-points) to 2.7 min (64 k-points, bands at 20 k-points) on 16 vCPUs (AMD EPYC), summing to 8.2 min.", "r²SCAN+U+SOC single point with band energies (72 atoms, 8 k-points, bands at 15 k-points): 18 min on 32 vCPUs (AMD EPYC).", "Together these used 13 vCPU-hours."]}}